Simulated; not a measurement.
{"formula": "MgCoCl4", "space_group": "P2/m", "property": "band gap", "method": {"name": "HSE06, without phonons or spin–orbit coupling", "program": "dft", "known_error": "In our tests on 44 magnetic insulators of 3d metals, HSE06 missed the measured gap, mostly an edge of absorption, by 0.7 eV on average, and was usually too wide."}, "notes": ["Whether the gap is direct is judged in the zone of the magnetic cell, which is twice as large as the crystal's primitive cell and folds its bands.", "Excitations within a partly filled d shell can absorb light far below this gap.", "The remaining notes are on the crystal's structure and ground state.", "r²SCAN+U+rVV10 can choose the wrong magnetic order, or give one to a crystal that really has none."], "values": {"band_gap_eV": 4.34, "gap_type": "indirect", "least_direct_gap_eV": 4.39, "sizes_of_the_largest_moments_within_atomic_spheres_μB": {"Co": 2.69}}, "structure": {"cell": {"a": 6.207, "b": 3.588, "c": 5.776, "beta": 89.94}, "sites": [["Mg", "1a", 0, 0, 0], ["Co", "1e", 0.5, 0.5, 0], ["Cl", "2m", 0.3373, 0, 0.232], ["Cl", "2n", 0.1702, 0.5, 0.764]], "relaxed_in": "r²SCAN+U+rVV10 (U = 2.3 eV on Co)", "starting_structure": "a calculated one from the Alexandria database"}, "ground_state": {"method": "r²SCAN+U+rVV10", "program": "dft", "energy_above_hull_meV_per_atom": 3, "band_gap_eV": 3.26, "magnetic_order": "antiferromagnetic"}, "run_times": {"this_property": ["HSE06 single point with band energies (12 atoms, 24 k-points, bands at 7 k-points, spin-polarised): 32 s on 16 vCPUs (AMD EPYC)."]}}